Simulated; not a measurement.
{"formula": "KEuCu2Te4", "space_group": "P4mm", "property": "surface energy and work function", "of": {"face": "(1 0 0)", "terminations": ["KCuTe2, with EuCuTe2 at 2.20 Å beneath it as cut", "EuCuTe2, with KCuTe2 at 2.20 Å beneath it as cut"]}, "method": {"name": "r²SCAN+rVV10 on a slab", "program": "dft", "known_error": "In our r²SCAN tests on four faces of Fe and Ni, work functions were 0.25 to 1.0 eV too low, and Fe's mean surface energy matched measurement; other magnets' are untested."}, "notes": ["The slab was started in the crystal's magnetic order, and no other was tried at the face.", "The surface stress is rough: in our test on one face of a metal, it went from 0.8 to 1.9 N/m with the mesh and the thickness.", "The moments are sizes, for each element's outermost atoms, however deep those lie. Each is within a sphere whose radius is about 0.4 of its atom's shortest bond, so a change in that bond at the face changes the value by that alone.", "The slab's two sides differ, so its energy and stress are their means, and any pair of numbers is in the order of the terminations.", "The slab is bare and stoichiometric. A learned potential (PET-OMat) chose its cut and starting positions, from which r²SCAN+rVV10 relaxed it, with its middle held. A reconstruction may have been missed, and no other thickness was tried.", "The values leave out spin–orbit coupling.", "The remaining notes are on the crystal's structure and ground state.", "r²SCAN puts Eu's filled 4f levels too high, which narrows the gap of a compound of divalent Eu or closes it, and its volume can be 5% too small."], "caution": "Some of these results are doubtful; see the notes after them.", "values": {"mean_surface_energy_J_per_m2": 0.48, "work_function_eV": [3.96, 4.6], "mean_tensile_surface_stress_averaged_over_directions_N_per_m": 0.4, "outer_atoms_move_out_from_slab_middle_A": [{"K": 0.06, "Cu": -0.7, "Te": -0.02}, {"Eu": -0.2, "Cu": -0.64, "Te": {"least": 0.22, "greatest": 0.36}}], "moment_within_spheres_of_topmost_atoms_μB": [{"Eu": 6.72}, {"Eu": 6.79}], "their_moment_within_spheres_in_the_crystal_μB": [{"Eu": 6.82}, {"Eu": 6.82}]}, "structure": {"cell": {"a": 4.396, "c": 11.1}, "sites": [["K", "1a", 0, 0, 0], ["Eu", "1b", 0.5, 0.5, 0.4905], ["Cu", "2c", 0.5, 0, 0.7301], ["Te", "1a", 0, 0, 0.5857], ["Te", "1b", 0.5, 0.5, 0.859], ["Te", "2c", 0.5, 0, 0.261]], "relaxed_in": "r²SCAN+rVV10", "starting_structure": "a calculated one from the Materials Project", "slab": {"atoms": 24, "thickness_A": 13.2, "surface_cell": {"a": 4.4, "b": 11.1, "gamma": 90.0}}}, "ground_state": {"method": "r²SCAN+rVV10", "program": "dft", "energy_above_hull_meV_per_atom": 23, "magnetic_order": "ferromagnetic", "kind_of_order_is_decided_in_this_method": false}, "notes_on_the_results": {"notes": ["Those differ slightly, which adds to the error of any difference between the runs, and can by itself fail a check.", "The cut breaks 6.1 Eu–Te (3.28 to 3.36 Å), 6.1 K–Te (3.48 to 3.64 Å), 4.1 Cu–Cu (3.11 Å), 4.1 Cu–Te (2.62 to 2.72 Å), 4.1 Te–Te (3.11 Å) and 2.0 Eu–Cu (3.45 Å) bonds per nm², for the two new faces together.", "The remaining notes are on the crystal's structure and ground state.", "The magnetic order is undecided, since the lowest states are too close to rank with confidence.", "r²SCAN+rVV10 can choose the wrong magnetic order in a metal."]}, "run_times": {"this_property": ["The learned potential PET-OMat, first guess at the structure, which DFT may not use (8 atoms): 10 s on 4 vCPUs (Intel Xeon).", "The learned potential PET-OMat, screening and relaxations of candidate slabs, 3 runs (at most 96 atoms): from 32 s (1 face) to 6.0 min (12 faces) on 16 vCPUs (AMD EPYC), summing to 7.4 min.", "r²SCAN+rVV10 relaxation in a fixed cell, 3 runs (24 atoms, 36 k-points, spin-polarised, cell with vacuum): from 2.9 min to 3.4 min (both of those: 6 steps) on 16 vCPUs (AMD EPYC), summing to 9.1 min.", "r²SCAN+rVV10 single point, 7 runs (spin-polarised): from 26 s (8 atoms, 1,014 k-points) to 2.1 min (24 atoms, 65 k-points, cell with vacuum) on 16 vCPUs (AMD EPYC), summing to 9.2 min.", "r²SCAN+rVV10 relaxation in a fixed cell, 2 runs (spin-polarised, cell with vacuum): 1.9 min (8 atoms, 81 k-points, 5 steps) and 4.7 min (16 atoms, 36 k-points, 4 steps) on 16 vCPUs (AMD EPYC).", "r²SCAN+rVV10 single point, 2 runs (spin-polarised, cell with vacuum): 1.7 min (8 atoms, 169 k-points) and 4.5 min (16 atoms, 81 k-points) on 16 vCPUs (AMD EPYC).", "Together these used 10 vCPU-hours.", "These runs were for 5 cuts of its faces together."]}}